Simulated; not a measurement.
{"formula": "CrNpOSe2", "space_group": "C2/m", "property": "magnetic ground state among collinear orders", "method": {"name": "r²SCAN", "program": "dft", "known_error": "On compounds of Ce, Yb and the actinides in our tests, it told rightly whether a magnet has a net moment or is an antiferromagnet in 29 of 41, and gave moments to 30 of 43 that have no magnetic order."}, "notes": ["The moments are spins alone, and a site's is that within a sphere whose radius is about 0.4 of its atom's shortest bond.", "A label such as Cr1 counts that element's sites, in the structure's order.", "The values with spin–orbit coupling rest on a further run, with no atom moved and the spins started along c. All the others leave it out. A small change in an actinide's spin doesn't show that the coupling matters little.", "The polarisation is averaged over about 0.1 eV.", "A partly filled 5f shell has several states in r²SCAN, and a calculation can end in one that is up to 0.1 eV per atom above the lowest, with another gap and another ranking of the magnetic orders.", "The moments on neptunium are the spins alone, without the orbital moment, which opposes the spin and is usually as large or larger. The real moments on neptunium, and their order, may be quite different, or they may vanish.", "Without a U, r²SCAN can turn an insulating sulfide or selenide with moments into a metal, as r²SCAN did GaV₄S₈ in our tests, though most such metals had no gap in HSE06 either.", "r²SCAN can give a metal moments that are too large, or that the real one lacks, and can choose the wrong order."], "caution": "Some of these results are doubtful; see the notes after them.", "structure": {"cell": {"a": 11.642, "b": 3.837, "c": 8.242, "beta": 90.84}, "sites": [["Cr", "2a", 0, 0, 0], ["Cr", "2d", 0, 0.5, 0.5], ["Np", "4i", 0.2255, 0, 0.3033], ["O", "4i", 0.3329, 0, 0.5566], ["Se", "4i", 0.0483, 0, 0.7001], ["Se", "4i", 0.3581, 0, 0.9676]], "relaxed_in": "r²SCAN", "starting_structure": "a calculated one from the Open Quantum Materials Database"}, "values": {"magnetic_order": "ferromagnetic", "kind_of_order_is_decided_in_this_method": false, "net_moment_μB_per_formula_unit": 7.0, "magnetisation_T": 0.89, "site_moments_μB": {"Cr1": 2.99, "Cr2": 2.62, "Np": 3.32, "Se1": -0.09, "Se2": -0.11}, "spin_polarisation_at_fermi_level_percent": 100, "whole_band_gap_of_the_insulating_spin_eV": 0.8, "with_spin_orbit": {"sizes_of_spin_moments_μB": {"Cr": {"from": 2.66, "to": 3.02}, "Np": 3.16}, "net_spin_moment_μB_per_formula_unit": 6.87}, "without_it_on_the_same_k_points": {"sizes_of_spin_moments_μB": {"Cr": {"from": 2.62, "to": 2.99}, "Np": 3.32}, "net_spin_moment_μB_per_formula_unit": 7.0}, "list_of_orders": [{"order": "parallel spins", "energy_meV_per_magnetic_atom": 0}, {"order": "spins opposed in all of the Cr2–Np pairs at 3.56 Å, none of the Cr1–Np pairs at 3.60 Å, none of the Cr2–Np pairs at 3.65 Å, none of the Cr1–Np pairs at 5.26 Å and all of the Np–Np pairs at 6.13 Å", "energy_meV_per_magnetic_atom": 3.0}, {"order": "spins opposed in none of the Cr2–Np pairs at 3.56 Å, all of the Cr1–Np pairs at 3.60 Å, all of the Cr2–Np pairs at 3.65 Å, all of the Cr1–Np pairs at 5.26 Å and all of the Np–Np pairs at 6.13 Å", "energy_meV_per_magnetic_atom": 5.4}, {"order": "Cr opposed to Np (spins opposed in all of the Cr2–Np pairs at 3.56 Å, all of the Cr1–Np pairs at 3.60 Å, all of the Cr2–Np pairs at 3.65 Å, all of the Cr1–Np pairs at 5.26 Å and none of the Np–Np pairs at 6.13 Å)", "energy_meV_per_magnetic_atom": 21}]}, "ground_state": {"method": "r²SCAN", "program": "dft", "energy_above_hull_meV_per_atom": 0}, "notes_on_the_results": {"notes": ["By their coarse meshes of k-points, the list's energies can be several meV off.", "The magnetic order is undecided, since the lowest states are too close to rank with confidence. One of them has opposed spins and no net moment, and the values are for another. The pairs that Se bridges at over 140° are Np–Se–Np at 6.13 Å (144°).", "This is the lowest state found from 15 collinear starts. The list's distances and energies, per Cr or Np atom, are from rougher runs with fewer k-points, on the structure relaxed from parallel spins. With the two compared states relaxed and with the full k-points, the best other state (spins opposed in none of the Cr2–Np pairs at 3.56 Å, all of Cr1–Np at 3.60 Å, all of Cr2–Np at 3.65 Å, all of Cr1–Np at 5.26 Å and all of Np–Np at 6.13 Å) lies 0.4 meV per Cr or Np atom higher. The list leaves out further states, from +8.0 up.", "It is a half-metal, with its gap in the minority spin. r²SCAN puts the filled 5f levels of neptunium too high and the empty ones too low, which can close a gap, and then makes its magnetic order and spin polarisation unreliable.", "Spin–orbit coupling takes the ground state's density of states at the Fermi level from 0.24 to 0.32 per eV per atom."]}}